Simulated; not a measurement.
{"conductor": "Cu (fcc)", "boundary": "Σ7 (111) twist boundary", "disorientation_deg": 38.2, "guest": "Zn", "series": ["The resistance that guests add to the Σ7 (111) twist boundary of Cu (fcc)", "The resistance that Zn adds to conductors' grain boundaries"], "method": "Landauer transmission at zero bias between two semi-infinite perfect crystals, from plane-wave PAW DFT in our DFT code, in r²SCAN, PBEsol and LAK (the meta-GGA of Lebeda, Aschebrock and Kümmel), all on one structure. The junction's potential comes from a slab of 161 atoms, with about 15 Å or more of each crystal, k-points that span 38 Å or more, a Gaussian smearing of 0.1 eV and no search for lower electronic states. Each crystal's potential comes from a bulk run of its own. The plane waves fade out smoothly around 450 eV in r²SCAN, 360 eV in PBEsol and 570 eV in LAK. The conductance per area, G, is averaged over the electrons' energies at 300 K, with the atoms at rest, and is summed over 1,163 inequivalent k-points in r²SCAN, which the program refined. With G₁ and G₂ the perfect crystals' ballistic conductances, the specific resistance is 1/G − (1/G₁ + 1/G₂)/2, a formula that takes the arriving electrons' directions to be randomised. 1 fΩ m² is 10⁻¹⁵ Ω m². Those sizes and methods are of the cell with 2.58 guests per nm². The clean boundary has the same cutoffs, in its own repeat.", "structure_found_by": "The clean boundary is flat, ordered and at 0 K. 3,445 trials on interatomic potentials, ranked by the learned potential PET-MAD, proposed its forms. r²SCAN relaxed the best in a periodic bicrystal, whose boundaries are about 14 Å apart, and this is the lowest that ended soundly, or the simplest that ties with it. It was then set between two perfect crystals at r²SCAN's lattice, which were held at the offset of that bicrystal's grains, and r²SCAN relaxed the 19 Å between them again, in a slab with about 7 Å or more of each. At 0.86 guests per nm², a learned potential proposed the guest's sites, r²SCAN relaxed 16 of them, and the lowest sound one was taken. Each denser cell starts from that site in a smaller repeat, with no new search, so it needn't be the lowest form at its coverage, and whether it would form wasn't calculated. Every cell was relaxed as a bicrystal with guests at one of its two boundaries, whose grains could part and slide, and then between perfect crystals as the clean one was. The guests are an ordered array, and not a random one. The dilute guest had no moment over 0.1 μB, so no cell has spin.", "tests": "On 15 ordered grain boundaries in 11 conductors, 25 Å of each crystal in the slab changed the resistance by at most 0.5%. Relaxing a region about 10 Å thicker around each of those boundaries changed its resistance by at most 2%. As a second code, SIESTA with TBtrans repeated 200 of our smaller ordered boundaries in PBEsol, on the same structures and by the same formula. Of those, 95 had a guest, and 183 were drawn at random. It gave no result on 2 more. Our DFT code's whole resistance differed from SIESTA's by a median 1.3%, and by at most 20%. In seven null tests, in which the guest was the host's own atom in a shaken supercell, the resistance came within 1.5% of the clean boundary's, and our margin for a real change is twice that. Without the refined run, what the guests add in the main method moved by a median 0.2% of the clean boundary's resistance, and by at most 3%, in 51 cells of 19 cases. A null test at copper's coherent twin was then 3.6% off, so without that run the margin is 7% at a boundary that reflects under a tenth.", "lab_check": "We found no usable measurement of what a known amount of an impurity adds to a boundary's resistance. On elemental metals' clean boundaries this method missed its lab check, as in earlier studies, since real polycrystals resisted up to several times as much.", "the_dilute_site": {"about": "In r²SCAN, PBEsol and RPBE, on r²SCAN's structures, scaled to each method's lattice, at a fixed length and at 0 K. A negative energy favours the boundary over the guest's lowest site in the bulk. In 20 tests, twice the area moved such an energy by about 0.04 eV on average (3 to 6% of the mean size), and by 0.2 eV at most. The lab check above isn't of these energies.", "sort": "in place of Cu", "distance_from_the_boundary's_plane_A": 1.13, "segregation_energy_eV": {"r²SCAN": -0.06, "PBEsol": -0.07, "RPBE": -0.05}}, "by_coverage": [{"guests_per_nm2": 0.86, "guests'_spacing_along_their_rows_and_between_those_A": [11.6, 10.0], "doubts": ["Some of these results are doubtful; see the notes after them."], "results": {"r²SCAN": {"specific_resistance_fOhm_m2": 0.0965, "conductance_per_fOhm_m2": 1.008, "perfect_crystal's_ballistic_conductance_per_fOhm_m2": 1.12, "percent_of_channels_reflected": 9.73, "percent_that_must_reflect_for_want_of_a_channel_at_the_same_wavevector_of_this_cell": 1.0, "program's_estimate_of_the_k_sum's_error_in_the_conductance_percent": 0.5}, "PBEsol": {"specific_resistance_fOhm_m2": 0.0982, "conductance_per_fOhm_m2": 1.005, "perfect_crystal's_ballistic_conductance_per_fOhm_m2": 1.12, "percent_of_channels_reflected": 9.87, "percent_that_must_reflect_for_want_of_a_channel_at_the_same_wavevector_of_this_cell": 1.0, "program's_estimate_of_the_k_sum's_error_in_the_conductance_percent": 0.5}, "LAK": {"specific_resistance_fOhm_m2": 0.0975, "conductance_per_fOhm_m2": 1.006, "perfect_crystal's_ballistic_conductance_per_fOhm_m2": 1.12, "percent_of_channels_reflected": 9.81, "percent_that_must_reflect_for_want_of_a_channel_at_the_same_wavevector_of_this_cell": 1.0, "program's_estimate_of_the_k_sum's_error_in_the_conductance_percent": 0.4}}, "clean_boundary's_specific_resistance_fOhm_m2": {"r²SCAN": 0.104, "PBEsol": 0.106, "LAK": 0.105}, "added_resistance_fOhm_m2": {"r²SCAN": -0.007, "PBEsol": -0.008, "LAK": -0.007}, "added_as_percent_of_the_clean": {"r²SCAN": -7, "PBEsol": -7, "LAK": -7}, "agreement": "All 3 methods with a value have it lower the resistance, by 7%.", "in_r²SCAN": {"guest's_neighbours_within_1.25_times_its_shortest_bonds_A": {"Cu": [2.44, 2.49, 2.49, 2.5, 2.55, 2.57, 2.57, 2.57, 2.58, 2.59, 2.61, 2.95]}, "widening_over_the_clean_boundary_A": 0.01, "grains'_slide_from_the_start_A": 1.04, "largest_change_in_a_distance_under_3.5_A_from_the_start_A": 0.87, "guest's_Bader_charge_e": 0.23}, "notes_on_the_results": {"doubts": ["From its start at the searched site the grains slid by 1.0 Å, and neighbours' distances changed by up to 0.9 Å. So the boundary has changed its form, and the added resistance includes that.", "In r²SCAN and PBEsol and LAK this cell or the clean one lacks the second, refined self-consistent run, so their difference is less sure."]}}, {"guests_per_nm2": 2.58, "guests'_spacing_along_their_rows_and_between_those_A": [6.7, 5.8], "doubts": ["Some of these results are doubtful; see the notes after them."], "results": {"r²SCAN": {"specific_resistance_fOhm_m2": 0.104, "conductance_per_fOhm_m2": 1.0, "perfect_crystal's_ballistic_conductance_per_fOhm_m2": 1.12, "percent_of_channels_reflected": 10.4, "percent_that_must_reflect_for_want_of_a_channel_at_the_same_wavevector_of_this_cell": 4.0, "program's_estimate_of_the_k_sum's_error_in_the_conductance_percent": 0.3}, "PBEsol": {"specific_resistance_fOhm_m2": 0.105, "conductance_per_fOhm_m2": 0.9977, "perfect_crystal's_ballistic_conductance_per_fOhm_m2": 1.11, "percent_of_channels_reflected": 10.5, "percent_that_must_reflect_for_want_of_a_channel_at_the_same_wavevector_of_this_cell": 4.0, "program's_estimate_of_the_k_sum's_error_in_the_conductance_percent": 0.3}, "LAK": {"specific_resistance_fOhm_m2": 0.105, "conductance_per_fOhm_m2": 0.9988, "perfect_crystal's_ballistic_conductance_per_fOhm_m2": 1.12, "percent_of_channels_reflected": 10.5, "percent_that_must_reflect_for_want_of_a_channel_at_the_same_wavevector_of_this_cell": 3.0, "program's_estimate_of_the_k_sum's_error_in_the_conductance_percent": 0.2}}, "clean_boundary's_specific_resistance_fOhm_m2": {"r²SCAN": 0.104, "PBEsol": 0.106, "LAK": 0.105}, "added_resistance_fOhm_m2": {"r²SCAN": 0.0, "PBEsol": -0.001, "LAK": 0.0}, "added_as_percent_of_the_clean": {"r²SCAN": 0, "PBEsol": -1, "LAK": 0}, "agreement": "The change is within our margin of 3% in every method.", "in_r²SCAN": {"guest's_neighbours_within_1.25_times_its_shortest_bonds_A": {"Cu": [2.45, 2.48, 2.49, 2.5, 2.55, 2.56, 2.57, 2.57, 2.58, 2.58, 2.6, 2.95]}, "widening_over_the_clean_boundary_A": 0.02, "grains'_slide_from_the_start_A": 1.01, "largest_change_in_a_distance_under_3.5_A_from_the_start_A": 0.85, "guest's_Bader_charge_e": 0.23}, "notes_on_the_results": {"doubts": ["From its start at the searched site the grains slid by 1.0 Å, and neighbours' distances changed by up to 0.8 Å. So the boundary has changed its form, and the added resistance includes that.", "In r²SCAN and PBEsol and LAK this cell or the clean one lacks the second, refined self-consistent run, so their difference is less sure."]}}], "the_boundary": {"about": "In r²SCAN, for the clean boundary in the periodic bicrystal. A bond joins atoms within 3.05 Å. An atom is disturbed if its neighbours lie, as a root mean square, over a tenth of the shortest bond from their places in either grain.", "lattice_constants_A": [3.576, 3.576, 3.576], "energy_J_m2": 0.41, "excess_volume_A3_per_A2": 0.11, "repeat's_area_A2": 38.8, "the_boundary's_plane_is": "no mirror or glide plane", "disturbed_atoms_per_nm2": 36.1, "net_bonds_missing_per_nm2": 5.2, "shortest_distances_A": {"bicrystal": {"Cu–Cu": 2.35}, "bulk": {"Cu–Cu": 2.53}}}, "structure_at_2.58_guests_per_nm2": {"guest's_place_among_the_atoms_between_counted_from_0": 33, "repeat_in_the_plane_A": [[6.6894, 0.0, 0.0], [3.3447, 5.7932, 0.0]], "lower_crystal": {"fills_the_heights_below_A": 3.157, "vectors_A": [[0.4778, -2.4828, 0.0], [2.3891, -0.8276, 0.0], [0.9556, -1.1035, 2.0644]], "atoms_A": [["Cu", 5.264, 5.785, 6.254]]}, "atoms_between_A": [["Cu", 0.964, 1.095, 4.19], ["Cu", 3.353, 0.267, 4.189], ["Cu", 9.086, 5.233, 4.19], ["Cu", 4.786, 4.405, 4.19], ["Cu", 7.175, 3.577, 4.19], ["Cu", 2.875, 2.75, 4.19], ["Cu", 5.264, 1.922, 4.189], ["Cu", 6.222, 0.819, 6.253], ["Cu", 3.83, 1.647, 6.254], ["Cu", 7.653, 4.956, 6.254], ["Cu", 1.442, 2.474, 6.257], ["Cu", 5.266, 5.784, 6.255], ["Cu", 5.741, 3.301, 6.255], ["Cu", 3.352, 4.13, 6.256], ["Cu", 4.789, 0.543, 8.312], ["Cu", 4.304, 3.026, 8.319], ["Cu", 3.836, 5.51, 8.32], ["Cu", 6.697, 2.197, 8.321], ["Cu", 6.22, 4.676, 8.321], ["Cu", 2.399, 1.372, 8.322], ["Cu", 8.606, 3.854, 8.324], ["Cu", 3.362, 0.257, 10.371], ["Cu", 9.099, 5.238, 10.377], ["Cu", 5.253, 1.928, 10.376], ["Cu", 4.786, 4.398, 10.386], ["Cu", 0.972, 1.101, 10.392], ["Cu", 2.865, 2.761, 10.398], ["Cu", 7.171, 3.564, 10.4], ["Cu", 6.196, 0.882, 12.424], ["Cu", 7.726, 4.924, 12.424], ["Cu", 3.782, 1.619, 12.425], ["Cu", 3.376, 4.149, 12.481], ["Cu", 5.714, 3.287, 12.487], ["Zn", 5.282, 5.752, 12.493], ["Cu", 1.442, 2.478, 12.511], ["Cu", 4.828, 4.396, 14.614], ["Cu", 6.76, 2.722, 14.629], ["Cu", 2.403, 3.574, 14.629], ["Cu", 1.989, 1.134, 14.645], ["Cu", 4.419, 1.944, 14.675], ["Cu", 6.267, 0.202, 14.684], ["Cu", 7.177, 5.268, 14.694], ["Cu", 3.87, 3.31, 16.706], ["Cu", 6.257, 4.118, 16.71], ["Cu", 4.37, 5.781, 16.71], ["Cu", 1.485, 2.476, 16.719], ["Cu", 5.798, 1.638, 16.726], ["Cu", 8.648, 4.951, 16.731], ["Cu", 3.402, 0.831, 16.731], ["Cu", 5.308, 3.024, 18.779], ["Cu", 3.401, 4.682, 18.781], ["Cu", 5.791, 5.506, 18.783], ["Cu", 7.226, 1.367, 18.784], ["Cu", 7.696, 3.851, 18.785], ["Cu", 2.921, 2.201, 18.784], ["Cu", 4.834, 0.542, 18.79], ["Cu", 6.268, 0.265, 20.849], ["Cu", 1.967, 1.093, 20.848], ["Cu", 4.355, 1.922, 20.849], ["Cu", 6.744, 2.748, 20.847], ["Cu", 2.444, 3.577, 20.848], ["Cu", 4.834, 4.404, 20.847], ["Cu", 7.222, 5.231, 20.85]], "upper_crystal": {"fills_the_heights_above_A": 21.88, "vectors_A": [[1.9113, -1.6552, 0.0], [2.3891, 0.8276, 0.0], [1.4334, -0.2759, 2.0644]], "atoms_A": [["Cu", 4.834, 0.542, 18.784]]}}, "run_times": ["r²SCAN relaxation between two leads, in our DFT code (105 atoms): 12 s on one H200.", "r²SCAN relaxation of a bicrystal and its third vector, in our DFT code, 4 runs (91 to 273 atoms): 132 to 1,053 s each on 32 vCPUs (AMD EPYC, AMD EPYC 9755, Intel Xeon).", "r²SCAN relaxation between two leads, in our DFT code, 2 runs (105 to 315 atoms): 117 to 1,137 s each on 32 vCPUs (AMD EPYC, AMD EPYC 9755).", "r²SCAN transmission in our DFT code, 2 runs (161 to 483 atoms): 295 to 1,056 s each on one H100.", "PBEsol transmission in our DFT code, 2 runs (161 to 483 atoms): 278 to 814 s each on one H100.", "LAK transmission in our DFT code, 2 runs (161 to 483 atoms): 260 to 4,003 s each on one H100.", "r²SCAN transmission in our DFT code (161 atoms): 1,944 s on 32 vCPUs (AMD EPYC).", "PBEsol transmission in our DFT code (161 atoms): 2,155 s on 32 vCPUs (AMD EPYC).", "LAK transmission in our DFT code (161 atoms): 4,436 s on 32 vCPUs (AMD EPYC 9755)."]}